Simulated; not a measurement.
{"formula": "Sr2Ag2NiO2Se2", "space_group": "I4/mmm", "property": "infrared spectrum", "method": {"name": "r²SCAN, from the harmonic vibrations at Γ and the Born charges, with those charges from Berry phases, and with the electronic permittivity in PBEsol+U (U = 6.2 eV on Ni)", "program": "dft", "known_error": "In our tests of r²SCAN on 200 measured infrared and Raman lines of 41 crystals, half of the frequencies were within 1.6% and nine in ten within 7%, soft ones worst, but no intensity was compared with a measurement; none of those tests was on a magnet."}, "notes": ["By symmetry, the optical modes are 2A1g + B1g + 3Eg, seen in Raman spectra alone; 4A2u + 5Eu, seen in infrared spectra alone; and B2u, seen in neither.", "Only a few kinds of bond are examined in naming a mode's motion, so it may also stretch others.", "The magnetic order has less symmetry than the atoms, and the modes are averaged over its domains, so any splitting that it causes is left out.", "The lines are at their harmonic, transverse frequencies. Stability away from Γ wasn't calculated. Intensities are areas, averaged over directions and for a mole of the formula as it's written. A relative one has the largest as 100, and is null where symmetry forbids the line. Brackets give the direction of the field that is absorbed. Only the main shares of the kinetic energy are given.", "The remaining notes are on the crystal's structure and ground state.", "r²SCAN can choose the wrong magnetic order, or give one to a crystal that really has none."], "caution": "Some of these results are doubtful; see the notes after them.", "values": {"infrared_active_lines": 9, "strongest_line_cm-1": 325, "its_intensity_km_per_mol": 1213, "total_intensity_km_per_mol": 3993, "highest_polar_longitudinal_frequency_cm-1": 464, "lines": [{"frequency_cm-1": 23, "symmetry": "A2u (∥ c)", "relative_intensity": 18, "raman_active": false, "kinetic_energy": "Ni 71%, Se 19%"}, {"frequency_cm-1": 44, "symmetry": "Eu (⊥ c)", "relative_intensity": 3, "raman_active": false, "kinetic_energy": "Ag 64%, Sr 19%"}, {"frequency_cm-1": 66, "symmetry": "B1g", "relative_intensity": null, "raman_active": true, "kinetic_energy": "Ag 100%"}, {"frequency_cm-1": 77, "symmetry": "Eg", "relative_intensity": null, "raman_active": true, "kinetic_energy": "Se 43%, Sr 38%, Ag 19%"}, {"frequency_cm-1": 111, "symmetry": "A2u (∥ c)", "relative_intensity": 0, "raman_active": false, "kinetic_energy": "Sr 53%, Ag 33%"}, {"frequency_cm-1": 112, "symmetry": "Eg", "relative_intensity": null, "raman_active": true, "kinetic_energy": "Ag 57%, Sr 42%"}, {"frequency_cm-1": 120, "symmetry": "Eu (⊥ c)", "relative_intensity": 20, "raman_active": false, "kinetic_energy": "Se 71%"}, {"frequency_cm-1": 138, "symmetry": "A2u (∥ c)", "relative_intensity": 27, "raman_active": false, "kinetic_energy": "Se 53%, Ag 26%"}, {"frequency_cm-1": 146, "symmetry": "Eg", "relative_intensity": null, "raman_active": true, "kinetic_energy": "Se 55%, Ag 24%, Sr 21%"}, {"frequency_cm-1": 154, "symmetry": "A1g", "relative_intensity": null, "raman_active": true, "kinetic_energy": "Se 89%"}, {"frequency_cm-1": 172, "symmetry": "Eu (⊥ c)", "relative_intensity": 29, "raman_active": false, "kinetic_energy": "Ni 48%, Sr 39%"}, {"frequency_cm-1": 201, "symmetry": "A1g", "relative_intensity": null, "raman_active": true, "kinetic_energy": "Sr 89%"}, {"frequency_cm-1": 255, "symmetry": "B2u", "relative_intensity": null, "raman_active": false, "kinetic_energy": "O 100%"}, {"frequency_cm-1": 325, "symmetry": "Eu (⊥ c)", "relative_intensity": 100, "raman_active": false, "kinetic_energy": "O 81%, Ni 18%"}, {"frequency_cm-1": 348, "symmetry": "A2u (∥ c)", "relative_intensity": 81, "raman_active": false, "kinetic_energy": "O 89%"}, {"frequency_cm-1": 444, "symmetry": "Eu (⊥ c)", "relative_intensity": 51, "raman_active": false, "kinetic_energy": "O 93%", "motion": "stretches Ni–O"}]}, "structure": {"cell": {"a": 4.102, "c": 19.357}, "sites": [["Ag", "4d", 0, 0.5, 0.25], ["Sr", "4e", 0, 0, 0.4187], ["Ni", "2a", 0, 0, 0], ["O", "4c", 0, 0.5, 0], ["Se", "4e", 0, 0, 0.1537]], "relaxed_in": "r²SCAN", "starting_structure": "a calculated one from the Open Quantum Materials Database"}, "ground_state": {"method": "r²SCAN", "program": "dft", "energy_above_hull_meV_per_atom": 22, "magnetic_order": "antiferromagnetic"}, "notes_on_the_results": {"notes": ["HSE06 gave no electronic permittivity. The response to a field didn't converge with the k-points of our usual mesh, and no finer one was run. So PBEsol stood in for HSE06, with a U of 6.2 eV on Ni. In our tests PBEsol+U's value was 8 to 34% above HSE06's in seven magnets, and 81% in one with a narrow gap, so it doesn't compare well with another crystal's in HSE06.", "The second strongest line, at 348 cm⁻¹, is 81% as strong as the strongest, so a small error could make them change places.", "The Born charges, as means over directions and each element's atoms, are 1.10 for Ag, 2.74 for Sr, 2.37 for Ni, −2.70 for O and −2.33 for Se. A line's dipole needn't follow from the mean Born charges, since their principal values run from 1.98 to 3.17 for Ni.", "The polar mode at 23 cm⁻¹ is so soft that a small error in the forces would move it far.", "The remaining notes are on the crystal's structure and ground state.", "Without a U, the gap in r²SCAN of a compound with moments on an open d shell can be several times too narrow."]}, "run_times": {"this_property": ["r²SCAN finite-difference Γ-point phonons with their ground state, 2 runs (18 atoms, spin-polarised): 6.9 min (64 k-points) and 25 min (280 k-points) on 16 vCPUs (AMD EPYC).", "r²SCAN single point with Berry-phase polarisation, 13 runs (18 atoms, 7×7×7 k-mesh, spin-polarised): 41 s to 3.4 min each on 16 vCPUs (AMD EPYC), summing to 26 min.", "HSE06 single point (18 atoms, 32 k-points, spin-polarised): 53 s on 16 vCPUs (AMD EPYC).", "HSE06 DFPT permittivity and Born charges with their ground state (18 atoms, 32 k-points, spin-polarised): 41 min on 32 vCPUs (AMD EPYC).", "PBEsol+U single point (18 atoms, 32 k-points, spin-polarised): 20 s on 4 vCPUs (AMD EPYC).", "PBEsol+U search for the lowest filling of the orbitals, 2 runs (18 atoms, 15 k-points, spin-polarised, light settings): 10 s to 2.7 min each on 4 vCPUs (AMD EPYC).", "PBEsol+U single point, 8 runs (18 atoms, spin-polarised): from 13 s (24 k-points, light settings) to 57 s (128 k-points) on 4 vCPUs (AMD EPYC), summing to 3.2 min.", "PBEsol+U single point with band energies, 4 runs (18 atoms, 128 k-points, spin-polarised): from 18 s (bands at 5 k-points) to 27 s (bands at 83 k-points) on 16 vCPUs (AMD EPYC), summing to 81 s.", "PBEsol+U DFPT permittivity and Born charges with their ground state (18 atoms, 128 k-points, 405-point k-mesh for the density and further k-points of its own for the field's response, spin-polarised): 9.1 min on 32 vCPUs (Intel Xeon).", "Together these used 43 vCPU-hours."]}}